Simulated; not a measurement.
{"formula": "Gd3CuAl3Ge2", "space_group": "P-62m", "property": "Bader charges", "method": {"name": "r²SCAN, with Bader's analysis of the density", "program": "our DFT code", "known_error": "In our tests on over 100 crystals, our DFT code's and VASP's mean charges of an element differed by 0.01 e in the median, and by about 0.3 e at most, in perchlorates, where our DFT code's match a calculation with all the electrons."}, "notes": ["A Bader charge is not an oxidation state: in a salt it's usually smaller, and in an alloy it also counts how the atoms share the space.", "Our own script averages the atoms' charges, and gives any maximum of the density on a bond between two like atoms of a non-metal or metalloid to those atoms.", "Electrons between the atoms, as in an electride, count as an atom's unless the density has a maximum there.", "The remaining notes are on the crystal's structure and ground state.", "r²SCAN can choose the wrong magnetic order in a metal."], "caution": "The crystal's structure or ground state is in some doubt; see the notes after the results.", "structure": {"cell": {"a": 7.044, "c": 4.197}, "sites": [["Gd", "3f", 0.4031, 0, 0], ["Cu", "1a", 0, 0, 0], ["Al", "3g", 0.771, 0, 0.5], ["Ge", "2d", "1/3", "2/3", 0.5]], "relaxed_in": "r²SCAN", "starting_structure": "a calculated one from the Open Quantum Materials Database"}, "values": {"mean_charges_e": {"Gd": 1.39, "Cu": -1.59, "Al": 0.43, "Ge": -1.94}, "mean_basin_volumes_Å3": {"Gd": 18.2, "Cu": 21.3, "Al": 15.9, "Ge": 28.4}}, "ground_state": {"method": "r²SCAN", "program": "our DFT code", "energy_above_hull_meV_per_atom": 0, "magnetic_order": "antiferromagnetic"}, "notes_on_the_results": {"notes": ["The remaining notes are on the crystal's structure and ground state.", "In its magnetic order, a distortion strains the crystal by up to 0.3% and shifts atoms by up to 0.01 Å, which is averaged out in the structure that is given."]}, "run_times": {"this_property": ["Our DFT code, r²SCAN single point with Bader charges (18 atoms, 288 k-points, spin-polarised): 2.9 min on 16 vCPUs (Intel Xeon)."]}}